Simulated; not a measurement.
{"formula": "CaCrC", "space_group": "P4/nmm", "property": "altermagnetism and spin splitting", "method": {"name": "r²SCAN+rVV10", "program": "dft", "known_error": "Its classing of a given order agreed with a second analysis for all 137 antiferromagnets in our tests, so it is as sure as the calculated order and structure."}, "notes": ["In the calculated order, spins are opposed in all of the Cr–Cr pairs at 2.37 Å and in none at 3.35 Å. The real crystal's pattern can be another.", "The remaining notes are on the crystal's structure and ground state.", "r²SCAN puts the magnetic metals Cr, Fe and Co too low in energy beside many of their compounds, so one that has been made can seem unstable, most of all where that element is among its competing phases.", "r²SCAN+rVV10 can give a metal moments that are too large, or that the real one lacks, and can choose the wrong order."], "structure": {"origin_choice": 2, "cell": {"a": 3.35, "c": 8.635}, "sites": [["Ca", "2c", 0.25, 0.25, 0.2967], ["Cr", "2a", 0.75, 0.25, 0], ["C", "2c", 0.25, 0.25, 0.8607]], "relaxed_in": "r²SCAN+rVV10", "starting_structure": "a calculated one from the Alexandria database"}, "values": {"is_altermagnet": false, "largest_spin_moment_within_a_sphere_μB": 0.99}, "ground_state": {"method": "r²SCAN+rVV10", "program": "dft", "energy_above_hull_meV_per_atom": 125, "magnetic_order": "antiferromagnetic"}, "notes_on_the_results": {"notes": ["It isn't an altermagnet, since a translation takes one spin's atoms to the other's, which makes the two spins' bands the same at every k-point. None of the orders that were searched is one."]}}